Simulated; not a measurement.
{"formula": "MnIn2F6", "space_group": "P-1", "property": "lattice thermal conductivity", "of": {"temperature_K": 600}, "method": {"name": "the phonons' Boltzmann equation with three-phonon, four-phonon and isotope scattering but none by spins, and wave-like tunnelling between branches, on forces from r²SCAN+U", "program": "The DFT code, phono3py 4.13 and FourPhonon 1.3, with our own scripts for the force constants", "known_error": "In our tests near 300 K, some in PBEsol, crystals that were too anharmonic for this method or had imaginary modes came out at 0.3 to 4 times the measured value."}, "notes": ["The crystal is taken as perfectly ordered, and any mixing of its elements on one kind of site, as in a solid solution, would usually lower the conductivity, and greatly if their masses differ widely.", "The forces are those of the antiferromagnetic state that was calculated, at 0 K. Heat that the spins carry is left out, and so is their scattering of phonons. That scattering would lower the lattice's part, above all where the spins are disordered. In our test at 300 K, MnF₂, MnO and MnTe, and NiO and Fe₂O₃ with a U, came out at 0.7 to 1.4 times their measured conductivities, but Cr₂O₃ at 3.4 times.", "Wavevectors q are in the reciprocal axes of the conventional cell.", "The remaining notes are on the crystal's structure and ground state.", "In our tests on five chlorides and bromides, the gap in r²SCAN with a U was up to 1.5 eV too narrow. We have tested no fluoride, whose gap may be several eV too narrow.", "r²SCAN+U can choose the wrong magnetic order, or give one to a crystal that really has none."], "caution": "Some of these results are doubtful; see the notes after them.", "values": {"conductivity_W_per_m_K": null}, "structure": {"cell": {"a": 4.847, "b": 4.965, "c": 5.698, "alpha": 111.42, "beta": 101.65, "gamma": 89.95}, "sites": [["Mn", "1a", 0, 0, 0], ["In", "2i", 0.4217, 0.3777, 0.6549], ["F", "2i", 0.0629, 0.5995, 0.7636], ["F", "2i", 0.241, 0.9535, 0.3482], ["F", "2i", 0.3626, 0.24, 0.952]], "relaxed_in": "r²SCAN+U (U = 1.7 eV on Mn)", "starting_structure": "a calculated one from the Alexandria database"}, "ground_state": {"method": "r²SCAN+U", "program": "dft", "energy_above_hull_meV_per_atom": 4, "magnetic_order": "antiferromagnetic"}, "notes_on_the_results": {"notes": ["The conductivity isn't settled, since in displacements as large as thermal motion's at 600 K the cubic forces are 31.2% of the harmonic ones, and we trust force constants of the lattice at rest only up to 30%. The fitted force constants give no imaginary phonon.", "Its phonons' widths are on average 17.4% of their frequencies, counting none as over 100%, where we trust this perturbation theory only up to 8%. The solution itself came to 1.14 W/(m K), as a mean over directions. That and the figures below may be far off, and count as no values. In our tests, crystals that were too anharmonic mostly came out at 0.4 to 0.9 times their measured conductivities, but CuI at 4 times. The force constants were fitted to the forces in 78 randomly displaced supercells, with Born charges found by perturbation theory with PBEsol+U, on the crystal as relaxed in that, with a U of 3.9 eV on Mn.", "By direction, the solution came to 1.00 W/(m K) along a, 1.18 along b and 1.26 along c, and its principal values are 0.87, 1.20 and 1.36. The lowest lies 25° from the normal to b and c.", "The heat capacity is 2.90 MJ/(m³ K). In displacements as large as classical thermal motion's, the cubic forces are 31% of the harmonic ones. The strongest bonds set that figure, which says little of a loosely held atom. Over all the modes, most of which carry little heat, the phonons' widths are on average 17.4% of their frequencies. Four-phonon collisions make 22% of the scattering of those that carry the heat.", "Half of the heat is carried by phonons below 49 cm⁻¹, and nine tenths below 261, in a spectrum that reaches 529. Half is carried by free paths of over 2.9 nm, in modes that hold 1.1% of the heat capacity. Half is carried by phonons that are faster than 2.2 km/s, and half by those that live longer than 1.3 ps. These medians follow whichever modes still carry the heat, so more scattering can raise them.", "By frequency, in steps of 50 cm⁻¹ from zero, the shares of the heat are 51, 22, 10, 3, 3, 2, 2 and 2%, with 5% above 400. By branch, counted from the lowest at each wavevector, the first 6 carry 24, 22, 23, 4, 4 and 3%, and the other 21 together 21%.", "These are the 8 modes with the largest shares of the heat on this mesh of 1,089 wavevectors, each with its number of equivalent wavevectors, its frequency, speed and lifetime, and their joint share: branch 3 at q = (0, 1/11, 0), ×2, 30 cm⁻¹, 4.4 km/s, 6.7 ps, 2.4%; branch 3 at q = (1/11, 0, 0), ×2, 21 cm⁻¹, 3.6 km/s, 9.7 ps, 2.3%; branch 3 at q = (0, 0, 1/9), ×2, 34 cm⁻¹, 4.7 km/s, 5.5 ps, 2.3%; branch 3 at q = (1/11, 0, −1/9), ×2, 38 cm⁻¹, 4.5 km/s, 4.8 ps, 1.8%; branch 1 at q = (1/11, 0, 0), ×2, 15 cm⁻¹, 3.0 km/s, 10 ps, 1.7%; branch 2 at q = (0, 0, 1/9), ×2, 19 cm⁻¹, 2.6 km/s, 13 ps, 1.7%; branch 1 at q = (0, 1/11, −1/9), ×2, 19 cm⁻¹, 2.6 km/s, 10 ps, 1.4%; branch 3 at q = (0, 1/11, −1/9), ×2, 33 cm⁻¹, 3.9 km/s, 4.4 ps, 1.3%. The modes nearest Γ also stand for the longer waves that the mesh misses, so their shares, and those of the lowest frequencies, depend on the mesh. The four-phonon rates are sampled at random, so the lifetime and share of a mode that is scattered mostly that way can be far off.", "It would be 15% higher without four-phonon scattering, the same with one isotope of each element, and the same by relaxation times. Tunnelling between modes gives 49% of it, or 0.56 W/(m K), which is left out of the shares of the heat above. Our own correction for the longest sound waves, which phono3py's mesh samples poorly, gives 6% of the conductivity. In grains of 100 nm, whose walls scatter every phonon, it is 1.09 W/(m K), or 96% as much. That includes 0.56 W/(m K) of tunnelling, which was calculated again with the walls' scattering added to the modes' widths. Of the heat in those grains, tunnelling aside, half is carried below 53 cm⁻¹ and nine tenths below 287, and the lowest three branches carry 65%. With tunnelling, the conductivity within such a grain is 0.96 W/(m K) along a, 1.12 along b and 1.20 along c. Tunnelling isn't calculated again for the mean values without four-phonon scattering and with one isotope of each element, but is held at 0.56 W/(m K).", "By the fitted force constants, the lowest optical mode at Γ is 77 cm⁻¹, with 91% of its kinetic energy on In; and the lowest mode of the waves that double the cell, at q = (0, 0, 1/2), is 36 cm⁻¹, with 67% of its kinetic energy on In, 19% on F and 13% on Mn. Under 40 cm⁻¹ the fit can be off by tens of cm⁻¹, and can hide a weak instability. A mode can be low because its atoms are heavy, so these shares needn't show which atom is held most loosely.", "At 600 K its phonons are strongly damped. Heat then also shifts their frequencies, which is left out, and can change the value by a third or more.", "A separate calculation of its harmonic spectrum, by frozen waves, found no imaginary mode at its own wavevectors."]}, "run_times": {"this_property": ["Drawing of randomly displaced supercells: 3 s on 4 vCPUs (AMD EPYC).", "r²SCAN+U single point, 82 runs (spin-polarised): from 9 s (54 atoms, 6 k-points) to 37 s (90 atoms, 6 k-points) on 16 vCPUs (AMD EPYC), summing to 27 min.", "PBEsol+U single point (18 atoms, 40 k-points, spin-polarised): 13 s on 4 vCPUs (AMD EPYC).", "PBEsol+U single point (18 atoms, 168 k-points, spin-polarised): 16 s on 16 vCPUs (AMD EPYC).", "PBEsol+U relaxation (18 atoms, 40 k-points, spin-polarised, 6 steps): 11 s on 16 vCPUs (AMD EPYC).", "PBEsol+U single point with band energies, 2 runs (18 atoms, 168 k-points, spin-polarised): 20 s (bands at 29 k-points) and 30 s (bands at 155 k-points) on 16 vCPUs (AMD EPYC).", "PBEsol+U DFPT permittivity and Born charges with their ground state (18 atoms, 72 k-points, further k-points of its own for the field's response, spin-polarised): 55 s on 16 vCPUs (AMD EPYC).", "phono3py and FourPhonon, phonon Boltzmann transport with three-phonon scattering and randomly sampled four-phonon processes, after a fit of force constants to given forces (9 atoms, 1,089 three-phonon q-points): 8.5 min on 16 vCPUs (AMD EPYC).", "Together these used 10 vCPU-hours."]}}